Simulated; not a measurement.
{"formula": "FePd3Zn2", "space_group": "P4/mmm", "property": "Bader charges", "method": {"name": "r²SCAN, with Bader's analysis of the density", "program": "our DFT code", "known_error": "In our tests on over 100 crystals, our DFT code's and VASP's mean charges of an element differed by 0.01 e in the median, and by about 0.3 e at most, in perchlorates, where our DFT code's match a calculation with all the electrons."}, "notes": ["Sites are numbered by element in the order of the structure's list, and are given only where an element's atoms differ by 0.05 e or more.", "A Bader charge is not an oxidation state: in a salt it's usually smaller, and in an alloy it also counts how the atoms share the space.", "Our own script averages the atoms' charges, and gives any maximum of the density on a bond between two like atoms of a non-metal or metalloid to those atoms.", "Electrons between the atoms, as in an electride, count as an atom's unless the density has a maximum there.", "The remaining notes are on the crystal's structure and ground state.", "r²SCAN puts the magnetic metals Cr, Fe and Co too low in energy beside many of their compounds, so one that has been made can seem unstable, most of all where that element is among its competing phases.", "r²SCAN can give a metal moments that are too large, or that the real one lacks, and can choose the wrong order."], "caution": "The crystal's structure or ground state is in some doubt; see the notes after the results.", "values": {"mean_charges_e": {"Fe": 0.65, "Pd": -0.52, "Zn": 0.45}, "charges_of_unlike_sites_e": {"Pd1": -0.46, "Pd2": -0.55}, "mean_basin_volumes_Å3": {"Fe": 11.2, "Pd": 16.6, "Zn": 11.2}}, "structure": {"cell": {"a": 2.833, "c": 10.378}, "sites": [["Fe", "1a", 0, 0, 0], ["Pd", "1d", 0.5, 0.5, 0.5], ["Pd", "2h", 0.5, 0.5, 0.1689], ["Zn", "2g", 0, 0, 0.3345]], "relaxed_in": "r²SCAN", "starting_structure": "a calculated one from the Alexandria database"}, "ground_state": {"method": "r²SCAN", "program": "our DFT code", "energy_above_hull_meV_per_atom": 22, "magnetic_order": "antiferromagnetic", "kind_of_order_is_decided_in_this_method": false}, "notes_on_the_results": {"notes": ["The remaining notes are on the crystal's structure and ground state.", "The magnetic order is undecided, since the lowest states are too close to rank with confidence."]}, "run_times": {"this_property": ["Our DFT code, r²SCAN single point with Bader charges (12 atoms, 576 k-points, spin-polarised): 36 s on 16 vCPUs (Intel Xeon)."]}}